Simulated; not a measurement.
{"formula": "ScInS3", "space_group": "Cmc2_1", "property": "point defect", "of": {"defect": "S vacancy", "site": ["S", "4a", 0, 0.2738, 0.2669]}, "method": {"name": "HSE06 supercell at one k-point, with the atoms held where r²SCAN+rVV10 left them after a search in PBEsol, and corrected for its size", "program": "VASP 6.6.1, with our DFT code for the band gap and the permittivities, and pydefect 0.10.1 for the correction", "known_error": "Seven anion vacancies' levels were 0.5 eV from measured ones on average."}, "notes": ["Only the nearest neighbours are listed, so longer bonds may be left out.", "The remaining notes are on the crystal's structure and ground state.", "The gap in r²SCAN+rVV10 is typically 20 to 30% too narrow, by our tests."], "caution": "Some of these results are doubtful; see the notes after them.", "values": {"host_band_gap_eV": 2.67, "stable_charges": [2, 0], "further_charges_may_be_stable": true, "transition_levels": [{"charges": "+2/0", "above_valence_band_eV": 1.36, "below_conduction_band_eV": 1.32}]}, "structure": {"cell": {"a": 3.87, "b": 19.009, "c": 6.332}, "sites": [["Sc", "4a", 0, 0.1698, 0], ["In", "4a", 0, 0.3897, 0.0615], ["S", "4a", 0, 0.0602, 0.7466], ["S", "4a", 0, 0.2738, 0.2669], ["S", "4a", 0, 0.3924, 0.682]], "relaxed_in": "r²SCAN+rVV10", "starting_structure": "a calculated one from the Alexandria database"}, "ground_state": {"method": "r²SCAN+rVV10", "program": "our DFT code", "energy_above_hull_meV_per_atom": 52, "magnetic_order": "none"}, "notes_on_the_results": {"notes": ["Charges from +2 to 0 were calculated, in a supercell of 50 atoms whose images lie 10.0 Å apart. There, at one mean-value k-point, away from Γ, VASP relaxed ten defect structures with PBEsol, and then, with r²SCAN+rVV10, the best at each charge that the defect held. A relaxation stops, often at its first step in the second functional, once it is predicted to gain under 4 meV more in the first or 8 meV in the second, and that gain is counted. One that runs out of steps may have up to 50 meV left. The size correction (after Kumagai and Oba) uses a static permittivity of 7.9 to 15.0 by axis. Of three sites it is on the one that is lowest at a charge of +2, by 0.03 and 0.62 eV in PBEsol. Its other charges were started only there, and on another site its levels may differ.", "VASP then ran HSE06 on three of the defect's structures and on the perfect cell, with the atoms held. Those are the states that were stable in r²SCAN or might become so, and the hybrid hasn't tested any other charge. The valence-band top is the perfect cell's highest level, moved by r²SCAN's step from its k-point to the true top, and the gap of 2.7 eV is HSE06's by our DFT code.", "As the Fermi level rises through the gap, the defect's charge seems to go from +2 to 0. (+2/0) lies 1.36 eV above the valence-band top and 1.32 eV below the conduction-band bottom. It takes more than one electron at once (negative U), and there the charge +1 lies 0.41 eV higher. No negative state was found to be stable in the gap.", "Counting from the valence-band top, the study from r²SCAN+rVV10's energies, in the same gap, has (+2/0) at 1.28 eV.", "At a charge of +2, one In atom nearby moves 1.6 Å away from the site, and then has 5 S at 2.49 to 2.98 Å. At a charge of 0, one In atom nearby moves 1.1 Å towards the site, and then has 3 S at 2.59 to 2.67 Å.", "No run was made at a negative charge, since the search stops where PBEsol shows no level of the defect's own for more electrons, so such a state isn't ruled out.", "The study in r²SCAN has these doubts, which the hybrid hasn't tested. A separate search, for the crystal's doping limits, found this defect lower, with a formation energy at the valence-band top of 3.21 eV at a charge of −1 and 5.51 eV at −2, though perhaps on another site. So a stable charge or a level may be missing or wrong here.", "HSE06 often makes so wide a gap too narrow, by a few tenths of an eV or, in the widest, by over 2 eV, so levels may lie further from one edge or both than is given, and one just inside the true gap may be missed."]}, "run_times": {"this_property": ["Our DFT code, r²SCAN single point, 2 runs (10 atoms): 6 s (36 k-points) and 12 s (200 k-points) on 4 vCPUs (AMD EPYC).", "Our DFT code, r²SCAN single point with band energies, 2 runs (10 atoms, 36 k-points): 6 s (bands at 14 k-points) and 23 s (bands at 62 k-points) on 4 vCPUs (AMD EPYC).", "Our DFT code, HSE06 single point with band energies (10 atoms, 36 k-points, bands at 1 k-point): 43 s on 16 vCPUs (AMD EPYC).", "Our DFT code, r²SCAN single point with band energies (10 atoms, 135 k-points, bands at 4 k-points): 14 s on 4 vCPUs (AMD EPYC).", "Our DFT code, r²SCAN DFPT Γ-point phonons, permittivity and Born charges with their ground state (10 atoms, 60 k-points, further k-points of its own for the field's response): 54 s on 16 vCPUs (AMD EPYC).", "pydefect, finite-size charge corrections, 11 runs: 2 to 3 s each on 4 vCPUs (AMD EPYC), summing to 28 s.", "Its runs, timed or not, include those on the perfect crystal, and the semilocal search for the defect's structures."]}}